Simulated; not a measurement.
{"formula": "RbHg2ScF8", "space_group": "P-1", "property": "relaxed structure and formation energy", "method": {"name": "r²SCAN", "program": "dft", "known_error": "On oxides and halides in our tests, it missed measured formation enthalpies by 0.07 eV per atom and volumes by 1% on average. Its competing phases and elements may have used any of our builds. Put on one zero, their energies agreed within 0.13 meV per atom in nine of ten, but about one magnetic run in fifty ended in another state."}, "notes": ["The values with spin–orbit coupling rest on a further run, with no atom moved. All the others leave it out.", "The hull is built from a list of measured and predicted phases of these elements, in the same method. Most of those were relaxed by a learned potential and then loosely by DFT, which in a few left the potential's cell as it was.", "In our tests the cohesive energies of 22 transition metals missed by 0.4 eV per atom on average, and a compound carries its elements' errors in proportion.", "A label such as F1 counts that element's sites, in the structure's order.", "Our list of phases has no other structure of this formula, so none was compared.", "The gap of a halide in r²SCAN is typically 25 to 35% too narrow, by our tests.", "With spin–orbit coupling a gap in r²SCAN is usually too narrow, so it needn't be nearer the real one than the gap without."], "structure": {"cell": {"a": 4.9, "b": 5.446, "c": 7.705, "alpha": 80.17, "beta": 85.1, "gamma": 87.87}, "sites": [["Rb", "1a", 0, 0, 0], ["Hg", "2i", 0.4544, 0.4664, 0.2463], ["Sc", "1b", 0, 0, 0.5], ["F", "2i", 0.1153, 0.7483, 0.7081], ["F", "2i", 0.1786, 0.8025, 0.3257], ["F", "2i", 0.3325, 0.2283, 0.4875], ["F", "2i", 0.4597, 0.2683, 0.9841]], "relaxed_in": "r²SCAN", "before_relaxation": {"source": "a calculated one from the Alexandria database", "space_group": "P-1", "cell": {"a": 5.112, "b": 5.43, "c": 7.713, "alpha": 85.32, "beta": 88.03, "gamma": 88.79}, "sites": [["Rb", "1a", 0, 0, 0], ["Hg", "2i", 0.4694, 0.4734, 0.2492], ["Sc", "1b", 0, 0, 0.5], ["F", "2i", 0.1568, 0.7807, 0.698], ["F", "2i", 0.1625, 0.7903, 0.3199], ["F", "2i", 0.3138, 0.2452, 0.4794], ["F", "2i", 0.4364, 0.2703, 0.9727]]}}, "values": {"formation_energy_eV_per_atom": -2.68, "energy_above_hull_meV_per_atom": 77, "cohesive_energy_eV_per_atom": 3.74, "band_gap_eV": 3.05, "gap_is_direct": false, "least_direct_gap_eV": 3.31, "density_g_per_cm3": 5.62, "volume_Å3_per_atom": 16.82, "magnetic_order": "none", "formation_energy_with_spin_orbit_eV_per_atom": -2.672, "band_gap_with_spin_orbit_eV": 2.95, "least_direct_gap_with_spin_orbit_eV": 3.21, "dimensions_of_bonding": 3, "is_polar": false, "nearest_neighbours_Å": {"Sc–F": 1.99, "Hg–F": 2.11, "Rb–F": 2.71}, "neighbours": {"Rb": "8 F at 2.71 to 2.98 Å", "Hg": "5 F at 2.11 to 2.44 Å", "Sc": "6 F (2 at 1.99, 2 at 2.03 and 2 at 2.07 Å) [ScF₆ octahedron, angles 84 to 96°]", "F1 and F2": "1 Sc at 1.99 to 2.03 Å, 1 Hg at 2.37 to 2.40 Å (Sc–F–Hg 130 to 153°) and 1 Rb at 2.76 to 2.83 Å", "F3": "1 Sc at 2.07 Å and 1 Hg at 2.13 Å (Sc–F–Hg 120°)", "F4": "2 Hg at 2.11 and 2.44 Å (110° apart) and 2 Rb at 2.71 and 2.98 Å"}, "shortest_distances_of_other_pairs_Å": {"Hg–Sc": 3.63, "Hg–Hg": 3.74, "Rb–Sc": 3.85, "Rb–Hg": 3.92}, "lowest_mixture_of_other_formulas": [{"formula": "HgF2", "space_group": "Fm-3m", "share_of_atoms": 0.5, "formation_energy_eV_per_atom": -1.614, "structure_is_from": "the Materials Project"}, {"formula": "RbSc2F7", "space_group": "Cmmm", "share_of_atoms": 0.278, "formation_energy_eV_per_atom": -4.064, "structure_is_by_analogy": true}, {"formula": "Rb2ScF5", "space_group": "C2/m", "share_of_atoms": 0.222, "formation_energy_eV_per_atom": -3.697, "structure_is_by_analogy": true}], "energy_above_that_mixture_meV_per_atom": 77}, "notes_on_the_results": {"notes": ["DFT reaches this structure both by itself and after a learned potential has taken the relaxation's first steps. No distortion of lower symmetry was looked for, except any that an order of spins or orbitals brings, so the crystal may be unstable against one.", "Through its 5 F, Hg shares an edge with 1 Hg, and corners with 3 Sc. Through its 6 F, Sc shares corners with 6 Hg. That count leaves out Rb.", "The formation energy is relative to bcc Rb, solid Hg, hcp Sc (ferromagnetic in r²SCAN, unlike the real metal; the moments lower that metal by about 40 meV per Sc atom) and F₂ molecules.", "No moments survive from a start with parallel spins.", "The band gap is indirect, from the zone-boundary point k = (0.5, 0, 0) to Γ. The least direct gap lies at Γ. Here k is in the reciprocal axes of the conventional cell."]}, "run_times": {"relaxation_and_ground_state": ["The learned potential PET-MAD, first guess at the structure, which DFT may not use (12 atoms): 13 s on 4 vCPUs (AMD EPYC).", "r²SCAN single point, 3 runs (12 atoms): from 4 s (32 k-points) to 10 s (60 k-points, spin-polarised) on 4 vCPUs (AMD EPYC), summing to 23 s.", "r²SCAN single point (12 atoms, 210 k-points): 6 s on 16 vCPUs (AMD EPYC).", "r²SCAN relaxation, 3 runs (12 atoms): from 5 s (32 k-points, 7 steps) to 8 s (60 k-points, 9 steps) on 16 vCPUs (AMD EPYC), summing to 20 s.", "r²SCAN single point with band energies (12 atoms, 60 k-points, bands at 173 k-points): 7 s on 16 vCPUs (AMD EPYC).", "r²SCAN single point with band energies, 2 runs (12 atoms, 60 k-points): 6 s (bands at 15 k-points) and 8 s (bands at 51 k-points) on 4 vCPUs (AMD EPYC).", "r²SCAN+SOC single point with band energies, 2 runs (12 atoms, 32 k-points): 8 s (bands at 14 k-points) and 11 s (with a search for the band edges over many further k-points) on 16 vCPUs (Intel Xeon).", "Together these used 17 vCPU-minutes."]}}